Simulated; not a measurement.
{"formula": "CaMgO2", "space_group": "Pmmn", "property": "phonon spectrum", "method": {"name": "harmonic phonons by finite displacements in r²SCAN", "program": "The DFT code for the forces and phonopy 4.13 for the interpolation, with our own scripts for the force constants and sums", "known_error": "In our tests of r²SCAN on insulators without moments, the highest optical frequency at Γ, without any longitudinal shift, was typically 1.3% from the measured one (91 crystals) and the entropy at 298 K 1.2% (62), with nine in ten within about 6 and 4%, but one soft polar mode was 30% too low."}, "notes": ["The force constants are from frozen waves at 10 distinct wavevectors, on a superlattice that is at least 11 Å across.", "The LO–TO splitting is from Born charges and ε∞ found by perturbation theory with r²SCAN.", "The optical frequencies at Γ are without the shift of the longitudinal modes.", "The sums over the modes are given whether or not the crystal survives to each temperature, and leave out anharmonicity and thermal expansion.", "An instability between the calculated wavevectors could be missed, as could a weak one to a uniform strain.", "The Debye temperature is that of a Debye spectrum with the same mean frequency, and can lie far from the usual one, which rests on the sound waves.", "The dispersion's lines are in the reciprocal axes of the conventional cell, and run from Γ up to the wave that doubles the primitive cell. A point with * is interpolated, which is least sure for the lowest branches, and can make a real mode imaginary. At ζ = 0 the longitudinal modes have their shift for that direction.", "Wavevectors q are in the reciprocal axes of the conventional cell.", "The remaining notes are on the crystal's structure and ground state.", "The gap in r²SCAN is typically 20 to 30% too narrow, by our tests."], "values": {"has_imaginary_modes": false, "highest_frequency_cm-1": 656, "optical_frequencies_at_gamma_cm-1": [102, 178, 191, 214, 230, 246, 263, 268, 280, 283, 327, 351, 363, 384, 400, 406, 419, 432, 481, 541, 546], "highest_longitudinal_frequency_at_gamma_cm-1": 656, "frequencies_at_zone_boundary_cm-1": {"q = (0, 0, 1/2)": [103, 114, 119, 121, 149, 208, 211, 212, 222, 253, 270, 284, 324, 328, 347, 392, 401, 419, 423, 442, 454, 468, 588, 650], "q = (0, 1/2, 0)": [146, 146, 155, 155, 192, 192, 233, 233, 239, 239, 275, 275, 329, 329, 357, 357, 406, 406, 453, 453, 521, 521, 571, 571], "q = (1/2, 0, 0)": [147, 147, 200, 200, 211, 211, 255, 255, 319, 319, 324, 324, 338, 338, 375, 375, 403, 403, 426, 426, 464, 464, 548, 548], "q = (1/2, 0, 1/2)": [147, 147, 211, 211, 213, 213, 260, 260, 309, 309, 324, 324, 339, 339, 372, 372, 426, 426, 433, 433, 450, 450, 535, 535], "q = (0, 1/2, 1/2)": [149, 149, 157, 157, 214, 214, 225, 225, 269, 269, 279, 279, 341, 341, 355, 355, 392, 392, 406, 406, 542, 542, 586, 586], "q = (1/2, 1/2, 0)": [197, 197, 209, 209, 246, 246, 269, 269, 298, 298, 328, 328, 339, 339, 410, 410, 418, 418, 439, 439, 479, 479, 536, 536], "q = (1/2, 1/2, 1/2)": [200, 200, 219, 219, 235, 235, 252, 252, 310, 310, 320, 320, 370, 370, 403, 403, 407, 407, 462, 462, 464, 464, 526, 526]}, "dispersion_cm-1": {"(ζ, 0, 0)": {"ζ = 0": [0, 0, 0, 102, 178, 191, 214, 230, 246, 268, 280, 283, 324, 327, 351, 363, 383, 407, 419, 432, 481, 541, 546, 638], "ζ = 1/8*": [64, 66, 109, 115, 174, 210, 211, 246, 266, 270, 272, 302, 329, 339, 348, 359, 380, 403, 432, 434, 476, 529, 536, 633], "ζ = 1/4*": [114, 125, 139, 165, 206, 219, 236, 254, 264, 267, 311, 333, 337, 343, 362, 366, 378, 391, 435, 457, 460, 502, 515, 616], "ζ = 3/8*": [133, 156, 174, 185, 207, 232, 244, 269, 281, 290, 318, 330, 347, 365, 369, 370, 390, 395, 429, 439, 463, 478, 518, 585], "ζ = 1/2": [147, 147, 200, 200, 211, 211, 255, 255, 319, 319, 324, 324, 338, 338, 375, 375, 403, 403, 426, 426, 464, 464, 548, 548]}, "(0, ζ, 0)": {"ζ = 0": [0, 0, 0, 178, 191, 214, 230, 246, 247, 263, 280, 283, 304, 327, 351, 363, 383, 400, 407, 419, 481, 541, 546, 637], "ζ = 1/8*": [46, 47, 74, 176, 189, 216, 221, 245, 245, 264, 276, 282, 302, 329, 356, 374, 393, 401, 403, 417, 485, 540, 548, 633], "ζ = 1/4*": [88, 91, 136, 175, 184, 202, 220, 238, 244, 267, 268, 280, 302, 333, 358, 385, 401, 409, 414, 417, 496, 535, 551, 619], "ζ = 3/8*": [122, 127, 161, 173, 180, 196, 226, 230, 239, 254, 272, 278, 312, 336, 357, 368, 403, 410, 438, 443, 512, 528, 555, 596], "ζ = 1/2": [146, 146, 155, 155, 192, 192, 233, 233, 239, 239, 275, 275, 329, 329, 357, 357, 406, 406, 453, 453, 521, 521, 571, 571]}, "(0, 0, ζ)": {"ζ = 0": [0, 0, 0, 102, 178, 191, 214, 230, 246, 263, 268, 280, 283, 351, 363, 383, 400, 407, 419, 432, 481, 515, 541, 656], "ζ = 1/8*": [31, 34, 59, 103, 176, 185, 214, 237, 248, 250, 264, 283, 295, 340, 368, 385, 400, 404, 419, 435, 480, 501, 554, 655], "ζ = 1/4*": [62, 66, 103, 117, 168, 171, 213, 229, 251, 251, 266, 283, 312, 320, 372, 391, 399, 401, 419, 442, 476, 478, 571, 653], "ζ = 3/8*": [92, 96, 104, 146, 160, 170, 212, 213, 250, 253, 269, 284, 313, 324, 360, 394, 401, 409, 419, 449, 457, 471, 583, 651], "ζ = 1/2": [103, 114, 119, 121, 149, 208, 211, 212, 222, 253, 270, 284, 324, 328, 347, 392, 401, 419, 423, 442, 454, 468, 588, 650]}}, "density_of_states": {"bin_width_cm-1": 40, "percent_of_modes": [0, 0, 1, 6, 9, 10, 11, 10, 11, 11, 11, 6, 4, 5, 3, 1, 0]}, "mean_frequency_cm-1": 331, "mean_frequency_by_element_cm-1": {"Ca": 266, "Mg": 289, "O": 384}, "debye_temperature_of_the_mean_frequency_K": 635, "widest_gap_cm-1": 0, "zero_point_energy_meV_per_atom": 61.6, "vibrational_free_energy_meV_per_atom": {"50 K": 62, "100 K": 61, "200 K": 54, "298 K": 39, "600 K": -43, "1000 K": -209}, "vibrational_entropy_J_per_K_mol_atoms": {"50 K": 0.4, "100 K": 2.9, "200 K": 10.7, "298 K": 17.9, "600 K": 33.4, "1000 K": 45.7}, "isochoric_heat_capacity_J_per_K_mol_atoms": {"50 K": 1.3, "100 K": 6.8, "200 K": 15.9, "298 K": 20.0, "600 K": 23.5, "1000 K": 24.4}, "isochoric_specific_heat_at_298_K_J_per_g_K": 0.829, "mean_on_site_force_constant_N_per_m": {"Ca": 190, "Mg": 137, "O": 152}, "rms_displacement_along_one_axis_at_298_K_Å": {"Ca": 0.066, "Mg": 0.08, "O": 0.076}, "rms_displacement_along_one_axis_at_0_K_Å": {"Ca": 0.043, "Mg": 0.053, "O": 0.056}, "rms_displacement_by_axis_at_298_K_Å": {"Ca": {"a": 0.066, "b": 0.064, "c": 0.068}, "Mg": {"a": 0.071, "b": 0.097, "c": 0.068}, "O": {"a": 0.072, "b": 0.084, "c": 0.07}}}, "structure": {"origin_choice": 2, "cell": {"a": 3.148, "b": 4.598, "c": 6.398}, "sites": [["Ca", "2a", 0.25, 0.25, 0.1347], ["Mg", "2a", 0.25, 0.25, 0.6162], ["O", "2b", 0.25, 0.75, 0.147], ["O", "2b", 0.25, 0.75, 0.6022]], "relaxed_in": "r²SCAN", "starting_structure": "a calculated one from the Open Quantum Materials Database"}, "ground_state": {"method": "r²SCAN", "program": "dft", "energy_above_hull_meV_per_atom": 95, "magnetic_order": "none"}, "notes_on_the_results": {"notes": ["The zone's boundary is listed only where a wave doubles the cell. The softest mode there has 51% of its kinetic energy on O and 49% on Mg, and moves the atoms mostly along b. O moves furthest.", "The spectrum has no gap wider than 6 cm⁻¹."]}, "run_times": {"this_property": ["r²SCAN single point, 35 runs: from 7 s (8 atoms, 128 k-points) to 23 s (16 atoms, 64 k-points) on 4 vCPUs (AMD EPYC), summing to 9.3 min.", "r²SCAN single point, 12 runs (32 atoms, 32 k-points): 7 to 16 s each on 16 vCPUs (AMD EPYC), summing to 2.3 min.", "r²SCAN DFPT permittivity and Born charges with their ground state (8 atoms, 96 k-points, further k-points of its own for the field's response): 12 s on 4 vCPUs (AMD EPYC).", "phonopy, phonon spectrum and thermal properties from given force constants (8 atoms): 2 s on 4 vCPUs (AMD EPYC).", "phonopy, phonon density of states from given force constants (8 atoms): 2 s on 4 vCPUs (AMD EPYC).", "phonopy, phonon dispersion from given force constants (8 atoms): 2 s on 4 vCPUs (AMD EPYC).", "Together these used 76 vCPU-minutes."]}}